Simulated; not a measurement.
{"kind": "the pinning of a ferroelectric domain wall by a point defect", "material": "HfO₂", "phase": "the polar orthorhombic phase (Pca2₁), with its long axis a, its polar and spacer layers of oxygen stacked along b, and its polar axis c. Its non-polar parent is taken as the cubic fluorite", "condition": "on its own relaxed lattice", "wall": "180° wall on (010), with the tetragonal pattern reversed and the polar layers in register, which is locally Pbca", "domains": "B is A under the operation (a,b,−c) about a cation's site of the cubic fluorite. The tetragonal pattern is the oxygen columns' alternating shift along a.", "route": "As the wall moves, the threefold oxygens pass through the cations' plane, into the next tetrahedron along c. A layer that is half switched shears towards the monoclinic phase, and isn't counted as a form of this wall.", "defect": "Gd in place of Hf paired with a vacancy of O, with a charge of +1", "site": "at (0, 0, 0) and (0.25, −0.25, 0.25) of the non-polar parent's cell. The oxygen's site has 3 cation neighbours in A and 3 in B", "method": "Plane-wave PAW DFT at 0 K, with no applied field and no zero-point energy, in our DFT code, whose builds are named with the runs below. The main method is r²SCAN+rVV10, on whose forces the structures were relaxed. The periodic cell has 168 sites and two walls, and is 35 Å long. Its vectors are held at the clean cell's, midway through a step. The defect repeats every 7.3 Å along the wall, one to 53 Å², and every energy is for that area. A uniform background balances its charge, with no correction. Its images make a charged sheet, whose field can attract a wall that is more polarisable than a domain. One wall was put at 4 places, 5.0 Å apart. At each, the defect began on its own site, wherever the switching had carried that, and its diffusion wasn't searched. Deep in a domain the defect lies 11.9 Å or more from either wall. Each time DFT relaxed it, the learned potential PET-MAD then relaxed 11 shaken copies, and DFT tried the lowest other forms that it found, and those from the wall's other places, if any. PET-MAD also relaxed up to 23 starts each time with one nearby oxygen moved by about 1 Å. DFT tried up to three low forms from those, and any like forms from the other places, short of a hop, which lowered none of the structures. Switching carries one part of the defect along, and a wall that leaves it behind wasn't calculated. A wall's stated distance leaves out any slide or lean of under a fifth of a step. At its lowest place, the host's moves and any empty site count from a clean cell whose wall lies only about there, which can shift them by 0.1 Å or more. A climbing elastic band joins each place to the next. It began on the clean wall's path, and on another too where PET-MAD found a lower one from other orders of the moving rows. The values in r²SCAN, PBEsol, LDA and HSE06 are single points on the main method's structures, stretched to each one's own lattice, which tend to agree better than separate relaxations would. Our DFT code's energies are on a shifted 2×2×1 k-mesh, at a cutoff of 540 eV (510 in HSE06). Its search for lower electronic states was on for each of those points, which were closed shells, without spin. Gd's 4f shell is held in the core, as in a 3+ ion.", "numerical_checks": "For 55 cases in AlN, GaN and ZnO, a cell of 1.5 or 2 times the area, with longer columns, changed 54 bindings by 0.012 eV on average (7% of their mean size, and 0.15 eV at most, though some under 0.04 eV rose by half or more), and one by 0.22 eV, or 46% (GaN's N vacancy with a charge of +3, which took another form in the wider cell). But the barrier through the defect, less the clean wall's, fell in 46 of the 47 that have one, on average by about 100% of its mean size, and in nine enough to change its sign. For three defects in PbTiO₃, at 2.25 times the area, those two changes were 27% and 87%. For six at HfO₂'s Pbca wall, at twice the area, they were 7% and 104%, and for a charged vacancy the second changed sign. At another of HfO₂'s (010) walls three bindings fell by 8 to 38%, most for a charged vacancy that had held the wall partway through a step. So barriers, and such bindings, hold only for the cell that is named. Other walls of fluorites, and the niobates, hadn't been compared so. In 16 cases VASP's bindings on the same structures differed by 4% on average. Three times as many shaken copies changed none of 15 defects in AlN, HfO₂ and PbTiO₃ by over 1 meV, but shakes can miss a lower form altogether. Only fluorites can have had such starts, and the method says if they did. ", "series": ["The 180° wall on (010), with the tetragonal pattern reversed and the polar layers in register, which is locally Pbca, moving so that the threefold oxygens pass through the cations' plane, into the next tetrahedron along c, in HfO₂, on its own relaxed lattice, with a defect at (0, 0, 0) and (0.25, −0.25, 0.25) of the non-polar parent's cell, in a supercell of 168 sites, changing the defect", "The 180° wall on (010), with the tetragonal pattern reversed and the polar layers in register, which is locally Pbca, moving so that the threefold oxygens pass through the cations' plane, into the next tetrahedron along c, with Gd in place of a cation paired with a vacancy of O, with a charge of +1, at (0, 0, 0) and (0.25, −0.25, 0.25) of the non-polar parent's cell, in a supercell of 168 sites, changing the crystal"], "lab_check": "No measured wall energy, barrier or binding energy was found for HfO₂ or ZrO₂, so these values are unchecked. Of the first twelve 180° walls calculated in Hf₀.₅Zr₀.₅O₂, the main method's lowest is the one that is locally Pbca, which is the one that has been imaged (PMC8814215). That is a weak test, since earlier calculations agree. A preprint's line scans find more La at two of HfO₂'s walls than in the domains (arXiv:2603.15041), and our mark, set beforehand, was that La paired with a vacancy binds by over 0.05 eV at more than half of the walls. It does so at four of the six that were calculated, one of them by only 0.07 eV, and the other two give no binding, since the vacancy hops. That too is weak, as it tests only a sign, and our rule for telling a hop was settled after those runs.", "frame": "The wall lies in the xy plane, with the domain A above it and B below, and a step moves it upwards, so that B grows. From the non-polar parent, A's cations are shifted against its anions towards +x, and B's towards −x, and at a 90° wall both towards +z as well. A row is a line of atoms along x.", "meanings": "The binding energy is how far the lowest of the wall's places lies below the defect deep in the domain that it prefers. It's about zero or negative for a defect that repels the wall. It's counted from the named site, and another may be far lower even in a domain. The highest climb is the largest rise from any place to a later one as the wall passes, where steps beyond those calculated are taken to have the clean barrier.", "binding_energy_eV": {"r²SCAN+rVV10": 0.041, "r²SCAN": 0.043, "PBEsol": 0.041, "LDA": 0.04, "HSE06": 0.038}, "energy_deep_in_B_less_that_deep_in_A_eV": {"r²SCAN+rVV10": 0.0, "r²SCAN": 0.0, "PBEsol": 0.0, "LDA": 0.0, "HSE06": 0.0}, "clean_wall's_barrier_eV": {"r²SCAN+rVV10": 0.826, "r²SCAN": 0.856, "PBEsol": 0.806, "LDA": 0.84, "HSE06": 0.93}, "barrier_of_the_step_through_the_defect_upwards_and_downwards_eV": {"r²SCAN+rVV10": [1.019, 0.886], "r²SCAN": [1.075, 0.952], "PBEsol": [0.988, 0.866], "LDA": [0.979, 0.85], "HSE06": [1.151, 1.042]}, "highest_climb_to_pass_the_defect_upwards_and_downwards_eV": {"r²SCAN+rVV10": [1.019, 0.977], "r²SCAN": [1.075, 1.032], "PBEsol": [0.988, 0.947], "LDA": [0.999, 0.959], "HSE06": [1.151, 1.113]}, "agreement": "The methods agree on the sign of the defect's binding energy to the wall, and span 12% of the largest value. The methods agree on the sign of the barrier of the step through the defect, as the mean of its two directions, less the clean wall's, and span 56% of the largest value. The methods agree on the sign of the highest climb to pass the defect, in the harder direction, less the clean wall's barrier, and span 28% of the largest value.", "as_the_wall_passes": {"states": ["defect deep in A", "wall 8.1 Å below the pair's middle", "top of band 1", "wall 3.1 Å below the pair's middle", "top of band 2", "wall 1.9 Å above the pair's middle", "top of band 3", "wall 6.9 Å above the pair's middle", "defect deep in B"], "energies_eV": {"r²SCAN+rVV10": [0.0, -0.008, 0.841, -0.041, 0.977, 0.091, 0.971, 0.02, 0.0], "r²SCAN": [0.0, -0.009, 0.87, -0.043, 1.032, 0.08, 0.999, 0.022, 0.0], "PBEsol": [0.0, -0.008, 0.814, -0.041, 0.947, 0.082, 0.931, 0.02, 0.0], "LDA": [0.0, -0.007, 0.844, -0.04, 0.939, 0.09, 0.959, 0.018, 0.0], "HSE06": [0.0, -0.01, 0.941, -0.038, 1.113, 0.071, 1.064, 0.025, 0.0]}}, "in_r²SCAN+rVV10": {"clean_wall_energy_mJ_per_m2": -39, "single_domain": {"lattice_Å": {"a": 5.231, "b": 5.018, "c": 5.043}, "change_of_polarisation_as_the_wall_passes_by_Berry_phases_µC_per_cm2": 136.1}, "deep_in_A": {"Gd in place of Hf": {"distances_to_the_nearest_counter_ions_Å": [2.14, 2.15, 2.26, 2.29, 2.3, 2.35, 3.05, 3.33], "Bader_charge": 2.18}, "a vacancy of O": {"distances_of_the_nearest_counter_ions_from_the_empty_site_Å": [2.26, 2.32, 2.36, 3.25]}, "from_the_first_part_to_the_second_Å": [0.71, 1.89, -0.99], "furthest_move_of_a_host_atom": "Hf, by 0.29 Å"}, "deep_in_B": {"Gd in place of Hf": {"distances_to_the_nearest_counter_ions_Å": [2.14, 2.15, 2.26, 2.29, 2.3, 2.35, 3.05, 3.33], "Bader_charge": 2.18}, "a vacancy of O": {"distances_of_the_nearest_counter_ions_from_the_empty_site_Å": [2.25, 2.32, 2.36, 3.25]}, "from_the_first_part_to_the_second_Å": [-0.72, 1.89, -0.99], "furthest_move_of_a_host_atom": "Hf, by 0.29 Å"}, "at_the_lowest_of_the_wall's_places": {"Gd in place of Hf": {"distances_to_the_nearest_counter_ions_Å": [2.14, 2.16, 2.26, 2.3, 2.3, 2.34, 3.11, 3.3], "Bader_charge": 2.17}, "a vacancy of O": {"distances_of_the_nearest_counter_ions_from_the_empty_site_Å": [2.25, 2.32, 2.38, 3.32]}, "from_the_first_part_to_the_second_Å": [0.67, 1.92, -0.97], "furthest_move_of_a_host_atom": "Hf, by 0.29 Å"}}, "from_the_last_filled_level_to_the_first_empty_one_on_the_k-mesh_deep_in_A_deep_in_B_and_at_the_lowest_place_eV": {"about": "The charged sheet bends the bands across this cell, which can narrow these by 1 eV or more, and in a squat cell its images can widen them. So they're neither the crystal's gap nor a lone defect's level.", "r²SCAN+rVV10": [3.42, 3.42, 3.34], "HSE06": [4.48, 4.49, 4.42], "with_the_walls_and_no_defect": {"r²SCAN+rVV10": 5.1, "HSE06": 6.25}}, "structure_in_r²SCAN+rVV10": {"about": "The atoms within 3.9 Å of the first-named part of the defect at the lowest of the wall's places, in Å from it.", "atoms": ["Gd 0.000 0.000 0.000", "O -1.262 -1.341 1.100", "O 0.712 -0.675 -1.919", "O 1.348 1.284 1.278", "O 1.322 -1.545 1.072", "O -1.921 0.717 -1.051", "O -1.277 1.390 1.392", "O -1.785 -1.927 -1.659", "O 3.078 0.681 -0.967", "O 0.715 -0.713 3.314", "Hf -2.522 2.386 0.010", "Hf -2.506 -0.203 2.406", "Hf 2.546 -0.225 2.364", "Hf 0.054 -2.530 2.426", "O 0.601 -3.325 -0.971", "Hf 0.028 2.735 2.338", "Hf -2.328 -2.787 0.132", "Hf 2.716 2.444 0.132", "Hf 0.025 -2.468 -2.740", "Hf -2.506 -0.227 -2.719", "Hf 2.532 -0.196 -2.718", "Hf 2.521 -2.845 0.010"]}, "run_times": ["r²SCAN+rVV10 relaxation of the unit cell in our DFT code, with starts or steps proposed by the learned potential PET-MAD, and its Berry phases (12 atoms): 73 s on 8 vCPUs (AMD EPYC).", "r²SCAN+rVV10 relaxations and elastic bands of a clean wall in our DFT code, with starts or steps proposed by the learned potential PET-MAD (84 atoms): 2,595 s on 8 vCPUs (AMD EPYC).", "r²SCAN+rVV10 single points in our DFT code, with a search for lower electronic states, 2 runs (84 to 168 atoms): 558 to 1,245 s each on 8 vCPUs (AMD EPYC).", "r²SCAN+rVV10 relaxations and elastic bands of the clean wall in the defect's cell, in our DFT code, with starts or steps proposed by the learned potential PET-MAD (168 atoms): 2,444 s on 16 vCPUs (AMD EPYC).", "r²SCAN+rVV10 relaxations of the defect with the wall at one place, in our DFT code, with starts or steps proposed by the learned potential PET-MAD, 6 runs (167 atoms): 253 to 561 s each on 16 vCPUs (AMD EPYC, Intel Xeon, Intel Xeon Platinum 8488C).", "r²SCAN+rVV10 relaxations in our DFT code, where the defect's forms at the wall's places differed, from each other's: 8 s on 16 vCPUs (Intel Xeon).", "a search by the learned potential PET-MAD for forms of the defect with one anion moved far, and r²SCAN+rVV10 relaxations in our DFT code of any low ones, 6 runs: 228 to 445 s each on 16 vCPUs (AMD EPYC, Intel Xeon, Intel Xeon 6975P-C).", "r²SCAN+rVV10 elastic bands of one step of the wall, in our DFT code, with starts or steps proposed by the learned potential PET-MAD, 3 runs (167 atoms): 1,845 to 3,599 s each on 16 vCPUs (Intel Xeon).", "r²SCAN relaxation of the unit cell in our DFT code, with starts or steps proposed by the learned potential PET-MAD, and its Berry phases (12 atoms): 61 s on 8 vCPUs (AMD EPYC).", "r²SCAN single points in our DFT code, with a search for lower electronic states (168 atoms): 1,211 s on 8 vCPUs (AMD EPYC).", "PBEsol relaxation of the unit cell in our DFT code, with starts or steps proposed by the learned potential PET-MAD, and its Berry phases (12 atoms): 63 s on 8 vCPUs (AMD EPYC).", "PBEsol single points in our DFT code, with a search for lower electronic states (168 atoms): 417 s on 8 vCPUs (AMD EPYC).", "LDA relaxation of the unit cell in our DFT code, with starts or steps proposed by the learned potential PET-MAD, and its Berry phases (12 atoms): 55 s on 8 vCPUs (AMD EPYC).", "LDA single points in our DFT code, with a search for lower electronic states (168 atoms): 275 s on 8 vCPUs (AMD EPYC).", "HSE06 relaxation of the unit cell in our DFT code, with starts or steps proposed by the learned potential PET-MAD (12 atoms): 63 s on 8 vCPUs (AMD EPYC).", "HSE06 single points in our DFT code, with a search for lower electronic states (168 atoms): 107 s on one H200.", "r²SCAN+rVV10 single points in our DFT code, with a search for lower electronic states (167 atoms): 2,001 s on 16 vCPUs (AMD EPYC).", "r²SCAN single points in our DFT code, with a search for lower electronic states (167 atoms): 4,743 s on 16 vCPUs (Intel Xeon).", "PBEsol single points in our DFT code, with a search for lower electronic states (167 atoms): 3,422 s on 16 vCPUs (Intel Xeon).", "LDA single points in our DFT code, with a search for lower electronic states (167 atoms): 1,897 s on 16 vCPUs (Intel Xeon).", "HSE06 single points in our DFT code, with a search for lower electronic states (167 atoms): 9,649 s on 16 vCPUs (AMD EPYC)."]}